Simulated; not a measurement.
{"formula": "AuI", "space_group": "Cmme", "property": "orbital make-up of the electronic states", "method": {"name": "r²SCAN+rVV10, with Löwdin's projections of the states", "program": "our DFT code", "known_error": "In our tests on 61 crystals, our DFT code and VASP agreed within 0.05 eV on a centre and 1 point on a share nine times in ten, but another choice of orbitals often changes a share by 10 to 60% of itself, and typically moves a centre by 0.1 eV, or by 0.3 for an early metal's d and 0.7 for a metal's p."}, "notes": ["Our DFT code projects the states on free atoms' orbitals, made orthogonal by Löwdin's method, and our own script averages over energy, so counts and shares are approximate.", "A shell's centre is the mean energy of the middle 80% of its filled states, over all its element's atoms, and its marks are the means around their 10% and 90% points. Its count includes its share of the bonds, so a formally empty shell has one too.", "Energies are from the valence-band top, and states are counted down to −12 eV, or −17 for I 5p. A shell may have gaps between its marks, so its centre is a mean and needn't be a level. Weight in a distant band can pull a mark far out, and the centre too.", "The shares of the highest filled and the lowest empty state are means over any states that are degenerate with them. Those within 0.3 eV can differ, since a flatter band nearby can outweigh that state.", "These states are calculated without spin–orbit coupling, which would split Au 5d and I 5p.", "The remaining notes are on the crystal's structure and ground state.", "In our tests on compounds of Rh, Ir, Pd, Pt or Au with oxygen or a halogen, the gap in r²SCAN+rVV10 was typically 30 to 50% narrower than HSE06's, which may itself be too wide.", "With spin–orbit coupling a gap in r²SCAN+rVV10 is usually too narrow, so it needn't be nearer the real one than the gap without."], "caution": "Some of these results are doubtful; see the notes after them.", "structure": {"cell": {"a": 5.789, "b": 6.155, "c": 7.219}, "sites": [["Au", "4e", 0.25, 0.25, 0], ["I", "4g", 0, 0.25, 0.3048]], "relaxed_in": "r²SCAN+rVV10", "starting_structure": "a calculated one from the Alexandria database"}, "values": {"filled_shells": {"Au 5d": {"electrons_per_atom": 9.7, "centre_eV": -3.76, "lower_mark_eV": -5.3, "upper_mark_eV": -2.0}, "I 5p": {"electrons_per_atom": 5.2, "centre_eV": -3.11, "lower_mark_eV": -5.8, "upper_mark_eV": -1.2}}, "shares_within_0.3_eV_of_the_valence_band_top_percent": {"I 5p": 54, "Au 5d": 39, "the rest": 7}, "shares_within_0.3_eV_of_the_conduction_band_bottom_percent": {"I 5p": 34, "Au 5d": 7, "the rest": 59}, "shares_of_the_highest_filled_state_percent": {"I 5p": 57, "Au 5d": 38, "the rest": 5}, "shares_of_the_lowest_empty_state_percent": {"I 5p": 34, "Au 5d": 8, "the rest": 57}}, "ground_state": {"method": "r²SCAN+rVV10", "program": "our DFT code", "energy_above_hull_meV_per_atom": 6, "magnetic_order": "none"}, "notes_on_the_results": {"notes": ["The rest of the states lies in shells that aren't named, such as most elements' outer s, or in no orbital, as between the atoms. At the conduction-band bottom it is so large that the named shells are a poor description. Most metals' empty p shells aren't projected on, so their neighbours' counts and shares take in part of that weight.", "The remaining notes are on the crystal's structure and ground state.", "The crystal's relaxation moved far from the starting structure.", "The crystal's relaxation began in space group C2/m with 4 atoms in the primitive cell, and ended within 0.03 Å of the higher symmetry of space group Cmme."]}, "run_times": {"this_property": ["Our DFT code, r²SCAN+rVV10 single point with density of states (4 atoms, 144 k-points, 1,352-point k-mesh for the density of states): 14 s on 16 vCPUs (Intel Xeon)."]}}